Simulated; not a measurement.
{"formula": "K2B12H12", "space_group": "Fm-3", "property": "effective masses", "method": {"name": "r²SCAN without spin–orbit coupling or phonons, as the bare bands' conductivity masses, averaged over each edge's carriers at 300 K", "program": "The DFT code and BoltzTraP2 26.3.1", "known_error": "We have no test on bands as narrow as its holes', whose masses depend strongly on the functional, and whose real carriers often hop as small polarons, while in our tests the electrons' masses of 12 semiconductors were 8% off HSE06's."}, "notes": ["The distance to the next band is the least at one k-point, among the states within 0.1 eV of the edge.", "Coordinates of k are in the reciprocal axes of the conventional cell.", "The remaining notes are on the crystal's structure and ground state.", "The gap in r²SCAN is typically 20 to 30% too narrow, by our tests."], "values": {"electron_mass_mₑ": 0.58, "electron_density_of_states_mass_mₑ": 0.57, "effective_density_of_conduction_states_at_300_K_per_cm3": 1.1e+19, "conduction_bottom_at": "Γ", "distance_to_the_next_conduction_band_eV": 1.05, "hole_mass_mₑ": 15, "hole_density_of_states_mass_mₑ": 20, "effective_density_of_valence_states_at_300_K_per_cm3": 2.3e+21, "valence_top_at": "near k = (1, 0.33, 0)", "distance_to_the_next_valence_band_eV": 0.0}, "structure": {"cell": {"a": 10.551}, "sites": [["K", "8c", 0.25, 0.25, 0.25], ["B", "48h", 0, 0.0837, 0.1363], ["H", "48h", 0, 0.1414, 0.2339]], "relaxed_in": "r²SCAN", "starting_structure": "a measured one from the Crystallography Open Database"}, "ground_state": {"method": "r²SCAN", "program": "dft", "energy_above_hull_meV_per_atom": 0, "magnetic_order": "none"}, "run_times": {"this_property": ["r²SCAN single point with band energies, 2 runs (26 atoms, 3×3×3 k-mesh): 5 s (bands at 1 k-point) and 10 s (bands at 18 k-points) on 4 vCPUs (AMD EPYC).", "r²SCAN single point with band energies, 4 runs (26 atoms, 3×3×3 k-mesh): from 7 s (bands at 144 k-points) to 11 s (bands at 320 k-points) on 16 vCPUs (AMD EPYC), summing to 36 s.", "BoltzTraP2, band interpolation and Boltzmann transport (26 atoms, 10 bands, 242 irreducible k-points): 4 s on 4 vCPUs (AMD EPYC).", "Together these used 11 vCPU-minutes."]}}